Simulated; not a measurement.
{"formula": "La2W2O9", "space_group": "P-1", "property": "a calculation that gave no result", "of": {"calculation": "a search for hops corrected by DFT", "settings": {"ion": "La", "by": "interstitial", "directions": 1}}, "method": {"name": "a search for hops corrected by DFT, for the crystal as relaxed in r²SCAN", "program": "UPET 0.3.1, and the DFT code"}, "notes": ["The remaining notes are on the crystal's structure and ground state.", "In a wide-gap oxide of Ti, V, Nb, Ta, Mo or W, the gap in r²SCAN is typically 0 to 15% below the measured edge of absorption, by our tests."], "structure": {"cell": {"a": 7.048, "b": 7.292, "c": 7.304, "alpha": 70.42, "beta": 83.41, "gamma": 84.98}, "sites": [["La", "2i", 0.124, 0.4123, 0.2708], ["La", "2i", 0.3427, 0.8486, 0.742], ["W", "2i", 0.2219, 0.9385, 0.2711], ["W", "2i", 0.3435, 0.3543, 0.7971], ["O", "2i", 0.0091, 0.0955, 0.2288], ["O", "2i", 0.1581, 0.7459, 0.4909], ["O", "2i", 0.1545, 0.354, 0.65], ["O", "2i", 0.1818, 0.5282, 0.9038], ["O", "2i", 0.2275, 0.8181, 0.0887], ["O", "2i", 0.3127, 0.0899, 0.4166], ["O", "2i", 0.3564, 0.1973, 0.0544], ["O", "2i", 0.4786, 0.4649, 0.292], ["O", "2i", 0.4873, 0.1542, 0.7233]], "relaxed_in": "r²SCAN", "starting_structure": "a measured one from the Crystallography Open Database"}, "ground_state": {"method": "r²SCAN", "program": "dft", "energy_above_hull_meV_per_atom": 0, "magnetic_order": "none"}, "notes_on_the_results": {"notes": ["No barrier is given for interstitial La, since one candidate hop's saddle wasn't reached or wasn't sought, and the learned potential's rough energy halfway along it, 1.98 eV in this supercell, leaves open that this hop gives a lower path, once 0.78 eV is allowed for that energy's error. The search ran in the learned potential PET-OMat, in a supercell of 52 atoms that repeats every 8.4 Å, with the crystal's lattice held. The interstitial is made by adding La³⁺, against a uniform background charge. A real interstitial may take a lower charge than that. As the potential relaxes it in this supercell, without DFT, the interstitial can rest in several forms. The lowest turned up only along one of the paths, and is at (0.09, 0.17, 0.92), with 7 O at 2.32 to 2.47 Å, 1 more O at 2.86 Å and 3 W at 2.99 to 3.25 Å (1 atom of W has moved 1.2 Å). Form A, which is 0.97 eV higher, is at (0.03, 0.12, 0.97), with 6 O at 2.20 to 2.57 Å, 1 more O at 2.91 Å and 3 W at 3.04 to 3.10 Å. Form B, which is 2.51 eV higher, is at (0.50, 0.50, 0.50), with 6 O at 2.32 to 2.55 Å and 2 W at 2.76 Å. In r²SCAN, form A is the lowest, and the form that turned up along a path is 0.44 eV higher. Energies are counted from the interstitial's lowest form, and the potential's values, in the same supercell, are in brackets. Those values, all of the potential's other figures below and the lengths of the hops come from structures that the potential relaxed and DFT didn't. The potential's figures are counted from its own lowest form, which it puts 0.97 eV below the one that is lowest in r²SCAN. The interstitial's hops calculated in r²SCAN are one from form A to form A, of 1.68 Å, with its saddle at 0.48 eV (1.49); one from form A to form A, in which 2 atoms move together, by 5.18 and 3.46 Å, at 2.18 eV (2.33). The potential's own energies, on structures that it relaxed and DFT didn't, give 2.26 eV in this supercell. Taken as they stand, DFT's give a path along a at 2.18 eV. That figure is at best an upper limit, and doesn't count as a value. Within one search, any second potential only recalculates the energies, with no atom moved, and its figures aren't given here."]}, "run_times": {"this_calculation": ["The learned potential PET-MAD, relaxations and nudged elastic bands for an interstitial's hops, then single points of the smaller cell in PET-OMat (53 atoms, at least 11 paths, minima and saddles relaxed again with 313 atoms): 4.1 h on 16 vCPUs (AMD EPYC).", "The learned potential PET-OMat, relaxations and nudged elastic bands for an interstitial's hops, then single points of the smaller cell in PET-MAD (53 atoms, at least 11 paths, minima and saddles relaxed again with 313 atoms): 4.2 h on 16 vCPUs (AMD EPYC).", "The learned potential PET-OMat, finite-difference Hessian to precondition DFT's steps, 4 runs (53 atoms): 23 to 35 s each on 4 vCPUs (Intel Xeon), summing to 1.7 min.", "r²SCAN single point, 26 runs (53 atoms, 1 k-point, charged cell): 12 to 16 s each on 4 vCPUs (AMD EPYC), summing to 6.0 min.", "Together these used 133 vCPU-hours."]}}